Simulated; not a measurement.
{"formula": "ScFeRh4Al2", "space_group": "P4/mmm", "property": "magnetic moments under pressure", "method": {"name": "r²SCAN, from cells of slightly less and more volume with the shape and atoms relaxed, at 0 K", "program": "dft", "known_error": "In our tests of r²SCAN on three strongly magnetic metals, the net moment's fall with pressure was within 12% of the measured one in two of them, but three times too small in YFe₂, and in 29 crystals whose d ln m/d ln V was 1 or more, another meta-GGA found no magnetic order in half, and typically differed by a factor of two in the rest."}, "notes": ["The remaining notes are on the crystal's structure and ground state.", "r²SCAN can give a metal moments that are too large, or that the real one lacks, and can choose the wrong order."], "values": {"log_moment_slope_with_log_volume": 0.43, "hydrostatic_bulk_modulus_GPa": 196}, "structure": {"cell": {"a": 4.288, "c": 6.098}, "sites": [["Sc", "1a", 0, 0, 0], ["Fe", "1d", 0.5, 0.5, 0.5], ["Rh", "4i", 0, 0.5, 0.2607], ["Al", "1b", 0, 0, 0.5], ["Al", "1c", 0.5, 0.5, 0]], "relaxed_in": "r²SCAN", "starting_structure": "a calculated one from the Open Quantum Materials Database"}, "ground_state": {"method": "r²SCAN", "program": "dft", "energy_above_hull_meV_per_atom": 0, "magnetic_order": "antiferromagnetic"}, "notes_on_the_results": {"notes": ["With 2% less and more volume (steps of 0.02 in ln V), and the shape and atoms relaxed, in the same magnetic order, the pressure changes by +4.10 and −3.74 GPa, which is a bulk modulus of 196 GPa. Each 1% of volume changes a by 0.33% and c by 0.34%.", "The integral of the spin density's size, which is 0.62 μB per atom, changes by −0.85% when squeezed and by +0.86% when stretched, so d ln m/d ln V is 0.43."]}, "run_times": {"this_property": ["r²SCAN relaxation in a fixed cell, 5 runs (16 atoms, 384 k-points, spin-polarised): from 21 s (1 step) to 36 s (3 steps) on 16 vCPUs (AMD EPYC), summing to 2.3 min."]}}